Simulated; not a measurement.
{"formula": "Ba2HgS3", "space_group": "Pnma", "property": "refractive index and optical absorption", "method": {"name": "r²SCAN+rVV10 by independent particles, moved to HSE06's gap, without excitons, local fields, phonons or spin–orbit coupling", "program": "dft", "known_error": "In our tests on 54 crystals with direct gaps over 1.2 eV, it missed the refractive index measured below the gap by 3% on average, while Abbe numbers were about a quarter too high, and absorption near the edge was often only half the measured."}, "notes": ["If p, d or f levels of Hg form a band edge, spin–orbit coupling mixes them, which can shrink the spread between polarisations.", "The onsets share the error of HSE06's gap. In our tests on 150 semiconductors to which it gave 1 to 4 eV, HSE06 missed the measured gap by 0.3 eV on average, and was up to about 1 eV too narrow in ionic ones.", "The remaining notes are on the crystal's structure and ground state.", "The gap in r²SCAN+rVV10 is typically 20 to 30% too narrow, by our tests."], "values": {"refractive_index_at_long_wavelengths": 2.38, "electronic_permittivity": 5.68, "refractive_index_at_589_nm": 2.58, "refractive_index_at_589_nm_by_polarisation": {"along a": 2.56, "along b": 2.64, "along c": 2.54}, "birefringence_at_long_wavelengths": 0.063, "birefringence_at_589_nm": 0.102, "abbe_number": null, "onset_of_direct_absorption_at_1_per_μm_eV": 2.44, "onset_above_band_gap_eV": 0.07, "onset_of_direct_absorption_at_10_per_μm_eV": 3.0, "direct_absorption_at_589_nm_per_μm": 0, "efficiency_of_an_ideal_solar_cell_0.5_μm_thick_by_direct_absorption_percent": 13.5}, "structure": {"cell": {"a": 8.92, "b": 4.35, "c": 17.266}, "sites": [["Ba", "4c", 0.076, 0.25, 0.2149], ["Ba", "4c", 0.2411, 0.25, 0.9602], ["Hg", "4c", 0.1242, 0.25, 0.6329], ["S", "4c", 0.015, 0.25, 0.404], ["S", "4c", 0.189, 0.25, 0.7778], ["S", "4c", 0.3845, 0.25, 0.5717]], "relaxed_in": "r²SCAN+rVV10", "starting_structure": "a calculated one from the Materials Project"}, "ground_state": {"method": "r²SCAN+rVV10", "program": "dft", "energy_above_hull_meV_per_atom": 0, "magnetic_order": "none"}, "notes_on_the_results": {"notes": ["Every transition is moved up by 0.59 eV, which makes the least direct gap 2.37 eV, as in HSE06. That is also its band gap.", "The transition across r²SCAN+rVV10's least direct gap, at Γ, is allowed: its Kane energy 2|p|²/m is 1.17 eV, as a mean over polarisations (0.00 along a, 0.00 along b and 3.5 along c). Another strong transition lies only 0.10 eV higher, and isn't counted.", "Some polarisation reaches 1 per μm at 2.39 eV, and at 2.51 eV all of them do, a spread of 0.12 eV. By axis, it is first reached at 2.43 eV along a, 2.51 eV along b and 2.39 eV along c.", "Up to 9 eV, the mean ε₂, smoothed by 0.1 eV, has peaks of 5.9 at 4.6 eV and 7.9 at 7.0 eV.", "The mean index rises by 0.2631 from 656 to 486 nm, for an Abbe number of 6.0, which doesn't count, since the crystal absorbs at or near those wavelengths.", "Sunlight (AM1.5G) offers 7.9 mA/cm² above the band gap of 2.37 eV, of which a film 500 nm thick on a mirror, with no reflection at its front, absorbs 7.1. With only the radiative loss of a perfect absorber with that gap, a film's efficiency would be 13.5%."]}, "run_times": {"this_property": ["HSE06 single point with band energies (24 atoms, 18 k-points, bands at 6 k-points): 47 s on 32 vCPUs (AMD EPYC).", "r²SCAN+rVV10 single point with independent-particle optics, 2 runs (24 atoms, 30 k-points): 24 s (1 k-point for the optics, 84 empty bands) and 5.5 min (159 empty bands, k·p interpolation between the k-points) on 16 vCPUs (AMD EPYC).", "Together these used 2.0 vCPU-hours."]}}